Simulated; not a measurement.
{"formula": "Y2Mo1.5Mn0.5O7", "space_group": "Fd-3m", "property": "random alloy", "of": {"alloy": "Y2(Mo1-xMnx)2O7", "x": 0.25}, "method": {"name": "r²SCAN+U (U = 1.7 eV on Mn and 2.7 eV on Mo) on a special quasirandom cell of 88 atoms, at 0 K and without the entropy of mixing; the gap is HSE06's without spin–orbit coupling, from that cell's highest filled level to its lowest empty one", "program": "The DFT code, and icet 4.0 for the arrangement", "known_error": "In our tests on 44 magnetic insulators of 3d metals, HSE06 missed the measured gap, mostly an edge of absorption, by 0.7 eV on average, and was usually too wide."}, "notes": ["The gap is that of one small arrangement, whose outermost levels may lie on a few atoms, so it can differ in a larger cell.", "In our tests two codes' mixing energies differed by up to 1.3 meV per atom, which here would be 0.04 eV in the interaction parameter.", "r²SCAN+U can choose the wrong magnetic order for an end member, or give one to a crystal that really has none.", "The cell holds only 4 Mn atoms, so it is a rough stand-in for a random alloy.", "The distances are means over each shared site's 6 nearest atoms.", "The formation energy is relative to hcp Y (ferromagnetic in r²SCAN, unlike the real metal; the moments lower that metal by about 40 meV per Y atom), Mn's fitted energy, Mo's fitted energy and O₂'s fitted energy."], "structure": {"origin_choice": 2, "cell": {"a": 10.245}, "sites": [["Y", "16c", 0, 0, 0], [{"Mo": 0.75, "Mn": 0.25}, "16d", 0.5, 0.5, 0.5], ["O", "8a", 0.125, 0.125, 0.125], ["O", "48f", 0.4137, 0.125, 0.125]], "relaxed_in": "r²SCAN+U", "starting_structure": "one between the relaxed Y2Mo2O7 and Y2Mn2O7, both begun in the structure of Y2Mo2O7, which is a measured one from the Crystallography Open Database"}, "values": {"band_gap_eV": 1.19, "mixing_energy_meV_per_atom": -6.6, "interaction_parameter_eV_per_shared_site": -0.195, "formation_energy_eV_per_atom": -2.955, "net_spin_moment_μB_per_atom": 0.41, "mean_sizes_of_spin_moments_in_atomic_spheres_μB": {"Mn": 3.44, "Mo": 0.93}, "density_g_per_cm3": 5.7, "volume_Å3_per_atom": 12.21, "volume_above_vegards_law_percent": 1.3, "mean_nearest_neighbour_distances_Å": {"Mo–O": 2.01, "Mn–O": 2.03}}, "ground_state": {"method": "r²SCAN+U", "program": "dft", "energy_above_hull_meV_per_atom": 12}, "notes_on_the_results": {"notes": ["Among measured and predicted phases the hull is of Y2Mo2O7 (I4_1/a), YMoO4 (C2/c) and YMnO3 (P6_3cm), and lies 19 meV per atom below the end members in this structure, from which the mixing energy is taken.", "The cell's spins were started in the ferromagnetic order that was found for Y2Mo2O7, but any on Mn as they lie in Y2Mn2O7, with its ions' orbitals filled as in the end members. No other start was tried, so a lower state may exist, and a real alloy's spins may be disordered. The mixing energy is taken from each end member's own lowest state, which for Y2Mn2O7 is ferromagnetic.", "The structure is the supercell's average, in Y2Mo2O7's symmetry, and the atoms lie up to 0.24 Å from its sites. A learned potential took the relaxation's first steps, and DFT finished it."]}, "run_times": {"this_property": ["r²SCAN+U single point (22 atoms, 4×4×4 k-mesh, spin-polarised): 73 s on 4 vCPUs (AMD EPYC 7571).", "r²SCAN+U search for the lowest filling of the orbitals, 3 runs (22 atoms, 2×2×2 k-mesh, spin-polarised, light settings): 8 s to 5.0 min each on 4 vCPUs, summing to 6.7 min.", "r²SCAN+U single point, 16 runs: from 9 s (22 atoms, 4×4×4 k-mesh, light settings) to 3.3 min (44 atoms, 32 k-points, spin-polarised, light settings) on 4 vCPUs, summing to 13 min.", "r²SCAN+U single point (44 atoms, 32 k-points, spin-polarised, light settings): 63 s on 16 vCPUs (Intel Xeon).", "r²SCAN+U relaxation, 2 runs (spin-polarised): 20 s (22 atoms, 4×4×4 k-mesh, 5 steps) and 5.1 min (44 atoms, 24 k-points, 9 steps) on 4 vCPUs (AMD EPYC).", "r²SCAN+U relaxation, 6 runs (spin-polarised): from 4 s (22 atoms, 5×5×5 k-mesh, 2 steps) to 11 s (44 atoms, 108 k-points, 2 steps) on one H100 GPU, summing to 40 s.", "r²SCAN+U relaxation (22 atoms, 4×4×4 k-mesh, spin-polarised, 8 steps): 20 s on 16 vCPUs (Intel Xeon 6975P-C).", "r²SCAN+U single point with band energies (22 atoms, 6×6×6 k-mesh, bands at 82 k-points, spin-polarised): 25 s on 16 vCPUs (AMD EPYC).", "r²SCAN+U single point with band energies (22 atoms, 6×6×6 k-mesh, bands at 29 k-points, spin-polarised): 4 s on one H100 GPU.", "The learned potential PET-OMat, first guess at the structure, which DFT may not use (22 atoms): 9 s on 4 vCPUs (AMD EPYC).", "r²SCAN+U single point, 6 runs (22 atoms): from 10 s (4×4×4 k-mesh, light settings) to 42 s (4×4×4 k-mesh, spin-polarised) on 4 vCPUs (Intel Xeon), summing to 2.6 min.", "r²SCAN+U single point, 5 runs (spin-polarised): from 8 s (44 atoms, 32 k-points, light settings) to 9.5 min (88 atoms, 45 k-points) on 16 vCPUs, summing to 11 min.", "r²SCAN+U relaxation, 5 runs (spin-polarised): from 5 s (22 atoms, 3×3×3 k-mesh, 5 steps) to 17 min (88 atoms, 3×3×3 k-mesh, 7 steps) on 16 vCPUs, summing to 20 min.", "r²SCAN+U single point with band energies, 5 runs (spin-polarised): from 12 s (22 atoms, 6×6×6 k-mesh, bands at 5 k-points) to 21 min (88 atoms, 45 k-points, bands at 63 k-points) on 16 vCPUs (Intel Xeon), summing to 53 min.", "The learned potential PET-OMat, relaxations of the shaken end members, with the choice of their supercell (88 atoms): 72 s on 4 vCPUs (AMD EPYC).", "icet and the learned potential PET-OMat, search for a special quasirandom structure, and its relaxation to start DFT from (88 atoms): 70 s on 4 vCPUs (AMD EPYC).", "r²SCAN+U relaxation, unconverged, 3 runs (88 atoms, 3×3×3 k-mesh, spin-polarised, 6 steps): 7.3 to 28 min each on 16 vCPUs, summing to 48 min.", "HSE06 single point with band energies, 2 runs (88 atoms, 8 k-points, bands at 3 k-points, spin-polarised): 8.2 to 13 min each on 32 vCPUs (Intel Xeon).", "PBEsol+U single point, 2 runs (88 atoms, 4 k-points, spin-polarised): 15 to 47 s each on 16 vCPUs.", "PBEsol+U search for the lowest filling of the orbitals (88 atoms, 4 k-points, spin-polarised, light settings): 11 min on 16 vCPUs (Intel Xeon).", "Together these used 52 vCPU-hours and 44 s of an H100.", "Its runs, timed or not, include those on its pure end members."]}}